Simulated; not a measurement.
{"formula": "LaAuSb2", "space_group": "P4/nmm", "property": "plasma frequency and Fermi velocity", "method": {"name": "r²SCAN+rVV10", "program": "The DFT code and BoltzTraP2 26.3.1", "known_error": "In our tests on 28 metals, its plasma frequencies missed the measured ones by 13% in the median and were mostly too high, most of all in the magnets Fe and FeSn, at 1.7 and 2.6 times the measured."}, "notes": ["BoltzTraP2 interpolated the bands from 1560 irreducible k-points. The sums over the Fermi surface are at 300 K, without spin–orbit coupling. The plasma frequency is Drude's, unscreened. All electrons are taken to have one mean free path λ, which isn't calculated. Correlations that make electrons heavier are left out."], "caution": "The crystal's structure or ground state is in some doubt; see the notes after the results.", "structure": {"origin_choice": 2, "cell": {"a": 4.436, "c": 10.594}, "sites": [["La", "2c", 0.25, 0.25, 0.2545], ["Au", "2a", 0.75, 0.25, 0], ["Sb", "2b", 0.75, 0.25, 0.5], ["Sb", "2c", 0.25, 0.25, 0.8319]], "relaxed_in": "r²SCAN+rVV10", "starting_structure": "a measured one from the Crystallography Open Database"}, "values": {"plasma_frequency_eV": 4.57, "rms_fermi_velocity_1e5_m_per_s": 9.25, "resistivity_times_mean_free_path_1e-16_ohm_m2": 24.9, "lowest_plasma_frequency_eV": 1.42, "highest_plasma_frequency_eV": 5.5, "resistivity_times_mean_free_path_along_best_axis_1e-16_ohm_m2": 17.6, "resistivity_times_mean_free_path_along_worst_axis_1e-16_ohm_m2": 148}, "ground_state": {"method": "r²SCAN+rVV10", "program": "dft", "energy_above_hull_meV_per_atom": 30, "magnetic_order": "none"}, "notes_on_the_results": {"notes": ["The plasma frequency is 5.50 eV in the ab plane and 1.42 along c, with a root mean square of 4.57.", "The resistivity times λ is 17.6 × 10⁻¹⁶ Ω m² in the ab plane and 148 along c, with a harmonic mean of 24.9.", "The remaining notes are on the crystal's structure and ground state.", "Learned potentials relaxed some other structures of this formula and put them higher, and DFT didn't calculate them, so one may still be lower."]}, "run_times": {"this_property": ["r²SCAN+rVV10 single point with band energies (8 atoms, 256 k-points, bands at 50 k-points): 19 s on 4 vCPUs (AMD EPYC).", "r²SCAN+rVV10 single point with band energies, 8 runs (8 atoms, 256 k-points): from 8 s (bands at 105 k-points) to 43 s (bands at 1,560 k-points) on 16 vCPUs, summing to 2.8 min.", "BoltzTraP2, band interpolation and Boltzmann transport, 5 runs (8 atoms, 5 bands): from 7 s (50 irreducible k-points) to 23 s (1,560 irreducible k-points) on 4 vCPUs, summing to 58 s.", "Together these used 49 vCPU-minutes."]}}